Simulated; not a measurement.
{"formula": "Ta4CrMn", "space_group": "P4/mmm", "property": "magnetic ordering temperature, exchange couplings and magnons", "method": {"name": "r²SCAN linear response, with a classical Monte Carlo", "program": "The DFT code and UppASD 6.0.2"}, "notes": ["The spins are turned slightly, with all the electrons free to relax, and the energy is mapped on E = −Σ J e·e over pairs of unit vectors, so a positive J favours parallel spins.", "The Curie–Weiss temperature is much rougher than an ordering temperature, and can have the wrong sign where couplings compete.", "A coupling's neighbours are the number of such pairs that an atom of its first site has, on average.", "The values leave out spin–orbit coupling.", "The remaining notes are on the crystal's structure and ground state.", "r²SCAN puts the magnetic metals Cr, Fe and Co too low in energy beside many of their compounds, so one that has been made can seem unstable, most of all where that element is among its competing phases."], "caution": "Some of these results are doubtful; see the notes after them.", "values": {"curie_temperature_K": 71, "mean_field_temperature_K": 107, "curie_weiss_temperature_K": 107, "model_keeps_the_order": true, "magnon_bandwidth_meV": 279, "spin_wave_stiffness_meV_Å2": 399, "exchange_stiffness_pJ_per_m": 0.47, "mean_spins_with_what_they_induce_μB": {"Cr": 0.28}, "chief_couplings": [{"pair": "Cr–Cr", "distance_Å": 3.1, "neighbours": 4, "J_meV": 3.63}, {"pair": "Cr–Cr", "distance_Å": 4.39, "neighbours": 4, "J_meV": 1.31}, {"pair": "Cr–Cr", "distance_Å": 6.21, "neighbours": 4, "J_meV": 1.04}, {"pair": "Cr–Cr", "distance_Å": 6.94, "neighbours": 8, "J_meV": 0.62}, {"pair": "Cr–Cr", "distance_Å": 8.78, "neighbours": 4, "J_meV": -0.31}, {"pair": "Cr–Cr", "distance_Å": 9.74, "neighbours": 2, "J_meV": -0.06}]}, "structure": {"cell": {"a": 3.105, "c": 9.74}, "sites": [["Ta", "2g", 0, 0, 0.3462], ["Ta", "2h", 0.5, 0.5, 0.1552], ["Cr", "1a", 0, 0, 0], ["Mn", "1d", 0.5, 0.5, 0.5]], "relaxed_in": "r²SCAN", "starting_structure": "a guess, made by putting other elements into a known structure and scaling its cell"}, "ground_state": {"method": "r²SCAN", "program": "dft", "energy_above_hull_meV_per_atom": 41, "magnetic_order": "ferromagnetic", "kind_of_order_is_decided_in_this_method": false}, "notes_on_the_results": {"notes": ["In this calculation it is a metal.", "All of one atom's couplings add up to: Cr +27.6 meV. The model fades them out between 12 and 24 Å, and each sum is of the faded ones, though the chief couplings are given whole.", "In the model this order is stable against every small turn, so no spiral, canting or other order lies lower.", "In one direction its order has next to no stiffness, since its layers or chains are hardly coupled or since couplings cancel, and a lone layer or chain of such spins never quite orders. So the Monte Carlo's figure is only an estimate: the temperature at which the order spreads across the finite sample that was simulated, or across one of its layers. Whether and where the real crystal orders would depend on its anisotropy and on quantum fluctuations, which are left out.", "The magnons are from linear spin-wave theory without anisotropy. Their stiffness is the geometric mean of three principal values that run from 100 to 780 meV Å². The higher magnons would be broadened by the electrons' spin flips. The model holds these small moments at a fixed size, so its magnons may be far off.", "The response is on a k-mesh of 972 points, with a smearing of 0.1 eV.", "Moments this small change their size as they turn, which the model leaves out, so the temperatures may be wrong by a factor of two or more.", "A metal's distant couplings converge slowly. In our test on 142 metals of up to 16 atoms, by the force theorem, a k-mesh 1.5 times as fine, with the couplings faded out by 36 Å, changed the mean-field temperature by a median 1%. It changed those stiffnesses and magnon speeds that we would give as values by a median 3%, and one in ten by over 14%, and it reversed the order's stability against small turns in 9 of the metals.", "The remaining notes are on the crystal's structure and ground state.", "The magnetic order is undecided, since the lowest states are too close to rank with confidence. DFT often gives a metal weak moments that the real one lacks, so this one's may not be real."]}, "run_times": {"this_property": ["r²SCAN single point (6 atoms, 144 k-points, spin-polarised, light settings): 8 s on 4 vCPUs (AMD EPYC).", "r²SCAN single point with exchange couplings (6 atoms, 972 k-points, spin-polarised): 12 min on 4 vCPUs (Intel Xeon).", "UppASD, classical Heisenberg Monte Carlo temperature scan with the model's ground state and spin waves (1 spin and 310 couplings per cell, supercells of some thousands of spins): 5.0 min on 2 vCPUs (Intel Xeon).", "Together these used 60 vCPU-minutes."]}}